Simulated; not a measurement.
{"formula": "KBaMnBr5", "space_group": "C2/c", "property": "electric field gradients and quadrupole couplings", "method": {"name": "r²SCAN+U+rVV10 (U = 1.7 eV on Mn)", "program": "dft", "known_error": "In our tests on 74 crystals, none a known magnet or with a U, 83 quadrupole couplings lay typically 10% from the measured ones, but small ones can be far off, and in four salts with nearly degenerate d orbitals Fe's Mössbauer splittings were mostly 1.6 to 3 times too large."}, "notes": ["The gradients are for atoms at rest. Vzz is the tensor's principal value of largest size. A coupling is the size of eQVzz/h, for the isotope's tabulated quadrupole moment Q (Stone, IAEA, INDC(NDS)-0833, 2021). A site's number counts its element's sites in the structure's order.", "The gradients are those of the magnetic state, whose order, uneven filling of the orbitals or slight distortion can give a site a gradient or an asymmetry that the structure's symmetry forbids. Where it makes a site's atoms differ, the largest is given. An NQR line leaves out the hyperfine field of that order, which would split it.", "The remaining notes are on the crystal's structure and ground state.", "In our tests on five chlorides and bromides, the gap in r²SCAN with a U was up to 1.5 eV too narrow.", "r²SCAN+U+rVV10 can choose the wrong magnetic order, or give one to a crystal that really has none."], "caution": "The crystal's structure or ground state is in some doubt; see the notes after the results.", "structure": {"cell": {"a": 9.589, "b": 13.122, "c": 10.532, "beta": 110.32}, "sites": [["K", "4e", 0, 0.3657, 0.25], ["Ba", "4a", 0, 0, 0], ["Mn", "4e", 0, 0.6825, 0.25], ["Br", "4e", 0, 0.123, 0.25], ["Br", "8f", 0.1499, 0.2051, 0.6534], ["Br", "8f", 0.155, 0.4309, 0.9415]], "relaxed_in": "r²SCAN+U+rVV10 (U = 1.7 eV on Mn)", "starting_structure": "a calculated one from the Alexandria database"}, "values": {"sites": {"K": {"Vzz_1e21_V_per_m2": 1.82, "asymmetry": 0.52, "isotope": "39K", "quadrupole_coupling_size_MHz": 2.66, "highest_NQR_line_MHz": 1.39}, "Ba": {"Vzz_1e21_V_per_m2": -8.91, "asymmetry": 0.52, "isotope": "137Ba", "quadrupole_coupling_size_MHz": 50.8, "highest_NQR_line_MHz": 26.6}, "Mn": {"Vzz_1e21_V_per_m2": 1.0, "asymmetry": 0.04, "isotope": "55Mn", "quadrupole_coupling_size_MHz": 7.96, "highest_NQR_line_MHz": 2.39}, "Br1": {"Vzz_1e21_V_per_m2": -4.13, "asymmetry": 0.24, "Vzz_axis": "at 85° to its shortest bond (to Ba)", "isotope": "79Br", "quadrupole_coupling_size_MHz": 30.8, "highest_NQR_line_MHz": 15.5}, "Br2": {"Vzz_1e21_V_per_m2": 15.4, "asymmetry": 0.18, "Vzz_axis": "towards a neighbouring Mn", "isotope": "79Br", "quadrupole_coupling_size_MHz": 115, "highest_NQR_line_MHz": 57.7}, "Br3": {"Vzz_1e21_V_per_m2": 14.3, "asymmetry": 0.1, "Vzz_axis": "towards a neighbouring Mn", "isotope": "79Br", "quadrupole_coupling_size_MHz": 107, "highest_NQR_line_MHz": 53.5}}}, "ground_state": {"method": "r²SCAN+U+rVV10", "program": "dft", "energy_above_hull_meV_per_atom": 119, "magnetic_order": "ferromagnetic", "kind_of_order_is_decided_in_this_method": false}, "notes_on_the_results": {"notes": ["By Löwdin's projections, Br1's p orbital along the axis of Vzz holds 1.88 electrons, and the two across it 1.83 each on average; Br2's p orbital along the axis of Vzz holds 1.79 electrons, and the two across it 1.90 each on average; Br3's p orbital along the axis of Vzz holds 1.79 electrons, and the two across it 1.91 each on average. These counts move charge from anions to cations, so they compare only between sites with like neighbours, and to about 0.03 electron. In our tests an imbalance of under 0.2 electron followed the gradient poorly.", "The remaining notes are on the crystal's structure and ground state.", "The magnetic order is undecided, since the lowest states are too close to rank with confidence.", "The gap depends on the order: in r²SCAN+U+rVV10 and on the same k-points, another state, with opposed spins and no net moment, has a gap that is 0.22 eV wider."]}, "run_times": {"this_property": ["r²SCAN+U+rVV10 single point with electric field gradients (16 atoms, 63 k-points, spin-polarised): 46 s on 16 vCPUs (Intel Xeon).", "r²SCAN+U+rVV10 single point (16 atoms, 63 k-points, spin-polarised): 40 s on 16 vCPUs (AMD EPYC).", "Together these used 23 vCPU-minutes."]}}